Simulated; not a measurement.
{"formula": "HgIn2Te4", "space_group": "I-42m", "property": "the gap and the moments in HISS, a hybrid with two range separations", "method": {"name": "a middle-range hybrid, starting from the crystal as relaxed in r²SCAN+rVV10", "program": "dft", "run_in": "HISS", "in_general": "HISS has exact exchange only at middle range (Lucero et al., 2012). Spin–orbit coupling and zero-point motion are left out. Allowing for those, in our tests it usually beat HSE06 in main-group semiconductors above 1.5 eV (tetrahedral ones mostly within 0.3), copper and silver halides, and wide-gap ionic crystals, though there it stays too narrow. Narrower gaps were too wide, and transition-metal oxides' by up to 3 eV. The DFT code gives the levels and the moments, and our own scripts find the band edges among them.", "caveats": ["Spin–orbit coupling, which is left out, may narrow this gap. In our tests on 257 tellurides, pooled over methods from PBE and r²SCAN to hybrids and G₀W₀, it took 0.2 eV off the gap in the median, and up to 0.6.", "The authors of HISS fitted its three parameters partly to the band gaps of a small set of solids, and this crystal may have been among them.", "Two orderings of Hg and In have been reported. This is the one in I-42m, and the one in I-4 is calculated apart."]}, "notes": ["The DFT code calculated the crystal as relaxed in r²SCAN+rVV10, with no atom moved, in HISS, which has exact exchange only at middle range, on PBE: at most 36%, where two electrons are 0.8 Å apart, and none where they meet or are far apart."], "structure": {"cell": {"a": 6.217, "c": 12.663}, "sites": [["Hg", "2a", 0, 0, 0], ["In", "4d", 0, 0.5, 0.25], ["Te", "8i", 0.2794, 0.2794, 0.1131]], "relaxed_in": "r²SCAN+rVV10", "starting_structure": "a guess, made by ordering Hg and In as in a defect stannite, in the cell of an entry of the Crystallography Open Database"}, "values": {"band_gap_by_HISS_in_eV": 1.45, "excess_of_the_least_direct_gap_over_the_band_gap_by_HISS_in_eV": 0}, "notes_on_the_results": {"notes": ["Band gap (HISS): 1.45 eV, direct, at Γ. Spin–orbit coupling, which is left out, may narrow this gap. In our tests on 257 tellurides, pooled over methods from PBE and r²SCAN to hybrids and G₀W₀, it took 0.2 eV off the gap in the median, and up to 0.6. r²SCAN+rVV10's own gap is 0.86 eV, and direct."]}, "run_times": {"this_calculation": ["HISS single point with band energies (7 atoms, 75 k-points, bands at 4 k-points): 2.4 min on 16 vCPUs (Intel Xeon)."]}}